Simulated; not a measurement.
{"formula": "Sr2AgSn6", "space_group": "Amm2", "property": "plasma frequency and Fermi velocity", "method": {"name": "r²SCAN", "program": "The DFT code and BoltzTraP2 26.3.1", "known_error": "In our tests on 28 metals, its plasma frequencies missed the measured ones by 13% in the median and were mostly too high, most of all in the magnets Fe and FeSn, at 1.7 and 2.6 times the measured."}, "notes": ["BoltzTraP2 interpolated the bands from 2498 irreducible k-points. The sums over the Fermi surface are at 300 K, without spin–orbit coupling. The plasma frequency is Drude's, unscreened. All electrons are taken to have one mean free path λ, which isn't calculated. Correlations that make electrons heavier are left out.", "The remaining notes are on the crystal's structure and ground state.", "r²SCAN puts grey tin, the reference for Sn, about 0.1 eV per atom too far below white tin, the metal (against the real difference in Mehl et al., arXiv:2010.07168). So a metal's formation energy can be about 0.1 eV too high for each Sn atom, as our fit to measured intermetallics also finds, with a wide scatter. That changes its energy above the hull only where elemental Sn is a competing phase."], "structure": {"cell": {"a": 4.624, "b": 4.53, "c": 25.305}, "sites": [["Sr", "2a", 0, 0, 0], ["Sr", "2a", 0, 0, 0.3368], ["Ag", "2b", 0.5, 0, 0.554], ["Sn", "2a", 0, 0, 0.6177], ["Sn", "2a", 0, 0, 0.7314], ["Sn", "2b", 0.5, 0, 0.1188], ["Sn", "2b", 0.5, 0, 0.2325], ["Sn", "2b", 0.5, 0, 0.4477], ["Sn", "2b", 0.5, 0, 0.8796]], "relaxed_in": "r²SCAN", "starting_structure": "a calculated one from the Alexandria database"}, "values": {"plasma_frequency_eV": 4.58, "rms_fermi_velocity_1e5_m_per_s": 8.26, "resistivity_times_mean_free_path_1e-16_ohm_m2": 21.2, "lowest_plasma_frequency_eV": 1.5, "highest_plasma_frequency_eV": 5.7, "resistivity_times_mean_free_path_along_best_axis_1e-16_ohm_m2": 13.7, "resistivity_times_mean_free_path_along_worst_axis_1e-16_ohm_m2": 138}, "ground_state": {"method": "r²SCAN", "program": "dft", "energy_above_hull_meV_per_atom": 55, "magnetic_order": "none"}, "notes_on_the_results": {"notes": ["The plasma frequency is 5.70 eV along a, 5.30 along b and 1.50 along c, with a root mean square of 4.58. On their own k-mesh, these sums have 0.35 states per eV and atom at the Fermi level.", "The resistivity times λ is 13.7 × 10⁻¹⁶ Ω m² along a, 16.4 along b and 138 along c, with a harmonic mean of 21.2."]}, "run_times": {"this_property": ["r²SCAN single point with band energies, 10 runs (9 atoms, 243 k-points): from 14 s (bands at 68 k-points) to 55 s (bands at 1,249 k-points) on 16 vCPUs (AMD EPYC), summing to 6.1 min.", "BoltzTraP2, band interpolation and Boltzmann transport, 5 runs (9 atoms, 5 bands): from 5 s (68 irreducible k-points) to 46 s (2,498 irreducible k-points) on 4 vCPUs (AMD EPYC), summing to 77 s.", "Together these used 1.7 vCPU-hours."]}}